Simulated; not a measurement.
{"formula": "Li4PbFeO6", "space_group": "C2", "property": "effective masses", "method": {"name": "r²SCAN+U without spin–orbit coupling or phonons, as the bare bands' conductivity masses, averaged over each edge's carriers at 300 K", "program": "The DFT code and BoltzTraP2 26.3.1"}, "notes": ["A carrier's mass is the harmonic mean over directions.", "The distance to the next band is the least at one k-point, among the states within 0.1 eV of the edge.", "The masses are averaged over magnetic domains.", "The moments are held in their order, which a real crystal may have lost at 300 K. Another order, even of nearly the same energy, can halve or double a heavy mass.", "These masses can depend strongly on the U, and with the same U two codes differed by a quarter in one of our tests. Real carriers in such a crystal may hop as small polarons, which are left out.", "The remaining notes are on the crystal's structure and ground state.", "In our tests on oxides, the gap in r²SCAN with a U missed measured ones by 0.5 eV on average, and was about as often too wide as too narrow.", "r²SCAN+U can choose the wrong magnetic order, or give one to a crystal that really has none."], "caution": "Some of these results are doubtful; see the notes after them.", "structure": {"cell": {"a": 5.163, "b": 9.346, "c": 5.09, "beta": 107.3}, "sites": [["Li", "2a", 0, 0, 0], ["Li", "2a", 0, 0.3071, 0], ["Li", "2a", 0, 0.6244, 0], ["Li", "2b", 0, 0.1505, 0.5], ["Pb", "2b", 0, 0.8136, 0.5], ["Fe", "2b", 0, 0.4878, 0.5], ["O", "4c", 0.2256, 0.4878, 0.2786], ["O", "4c", 0.2336, 0.3407, 0.743], ["O", "4c", 0.2338, 0.6439, 0.7443]], "relaxed_in": "r²SCAN+U (U = 2.5 eV on Fe)", "starting_structure": "a calculated one from the Open Quantum Materials Database"}, "values": {"electron_mass_mₑ": 3.4, "electron_masses_by_direction_mₑ": {"at 5° from a": 2.8, "at 5° from the normal to the ab plane": 3.1, "along b": 4.8}, "electron_density_of_states_mass_mₑ": 4.6, "effective_density_of_conduction_states_at_300_K_per_cm3": 2.4e+20, "distance_to_the_next_conduction_band_of_its_spin_eV": 1.25, "hole_mass_mₑ": 4.0, "hole_masses_by_direction_mₑ": {"at 10° from [101]": 2.8, "along b": 3.2, "at 9° from [10−1]": 14}, "hole_density_of_states_mass_mₑ": 4.4, "effective_density_of_valence_states_at_300_K_per_cm3": 2.4e+20, "distance_to_the_next_valence_band_of_its_spin_eV": 0.59}, "ground_state": {"method": "r²SCAN+U", "program": "dft", "energy_above_hull_meV_per_atom": 36, "magnetic_order": "antiferromagnetic"}, "notes_on_the_results": {"notes": ["The gap of these bands, 0.62 eV, is well under HSE06's, 1.70, but HSE06 can overstate the gaps of such compounds, so either may be the nearer.", "The magnetic cell is twice as large as the crystal's primitive cell. That folds the bands, so the next band can be the same one, brought from another wavevector."], "on_the_method": {"known_error": "We have no test on magnets or on bands as narrow as its electrons' and holes', whose masses depend strongly on the functional and the U, and whose real carriers often hop as small polarons."}}, "run_times": {"this_property": ["r²SCAN+U single point with band energies, 5 runs (24 atoms, 168 k-points, spin-polarised): from 44 s (bands at 132 k-points) to 1.9 min (bands at 301 k-points) on 16 vCPUs, summing to 6.0 min.", "BoltzTraP2, band interpolation and Boltzmann transport (24 atoms, 4 bands, 393 irreducible k-points): 4 s on 4 vCPUs (AMD EPYC).", "Together these used 96 vCPU-minutes."]}}